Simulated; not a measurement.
{"step": "Ti(N(CH3)2)* + H* → Ti* + HN(CH3)2*", "face": "C49-TiSi₂(021)", "about": "Part of a network of reactions for the thermal atomic layer deposition of TiSi2 on itself. The slab was cut from the crystal at rev-vdW-DF2's lattice (a = 3.537, b = 13.585, c = 3.572 Å), and is 8.6 Å thick, with its lowest 56% of atoms held and Si outermost. In rev-vdW-DF2 it had the lowest surface energy, by only 0.1%, of 34 endings of 9 low-index faces that aren't polar, each in its smallest cell, at chemical potentials midway between those of the film's equilibria with its two neighbouring solids. In rev-vdW-DF2's tests of this slab with Cl, CO and an adatom, a finer k-mesh than the energies' moved an energy of adsorption by up to 0.010 eV (0.7%), a wider cell (where the site was the same) by 0.01 eV (0.8%), and more held layers by 0.04 eV (3.3%), where the percentages are of those energies' mean size. By rev-vdW-DF2's static energies this ending would take up more Si even at the film's Si-poor limit, so a lone fragment here binds to a face that would probably be partly covered. The solid TiSi2 of a cycle's reactions is the usual form, against which this one's static energy is -0.015 eV an atom in rev-vdW-DF2. The film is taken to be this form of the crystal, though it may grow in another, or be amorphous.", "method": "Plane-wave PAW DFT in our DFT code. rev-vdW-DF2 made the structures and vibrations, from starts that learned potentials proposed, and r²SCAN+rVV10, optB88-vdW and RPBE are single points on those structures. optB88-vdW is close kin to rev-vdW-DF2, so their agreement shows little, and RPBE has no dispersion, so it binds large fragments too weakly. A star marks what is adsorbed. Each fragment is alone in its cell on a clean face, where a film that grows is crowded and rough. Energies are electronic, with no zero-point energy unless they say so. The slab is Ti30Si60, with its lowest 50 atoms held, in a cell of 1.36 nm² by 27.5 Å, with a dipole correction. Its k-mesh is 2×2 shifted for structures and 3×3 for energies, which are extrapolated from a Gaussian smearing of 0.2 eV. Each energy had a search for lower electronic states. rev-vdW-DF2's also tested for a magnet, and the other methods have spin only where it found one. Wavenumbers are with the slab held still, so by the reduced mass the stretch of a bond to one of its atoms is too low, by up to about half where that atom is much the lighter. Reactants and products are each at their lowest found, and apart, from runs that aren't among those timed here. Atoms count as bonded within 1.22 times the sum of their covalent radii plus 0.1 Å, and hollows of different stacking aren't told apart.", "search": "The learned potential PET-MAD began 36 scans and 80 guesses with the bonds half made, and refined the lowest, which it also tried at 24 other places. Another learned potential climbed from 32 copies of the lowest tops. DFT tried 3 of the lowest paths, and a lower one may exist. Moves between sites and conformers are taken to be faster than the step. One calculator jumped between all these structures, which is the likely cause of any warning on its trajectory's energy.", "known_errors": ["Against 15 barriers of small molecules on Ru, Rh, Ir and NiAl, derived from measurements (three are those of functionals that match molecular beams, one of them RPBE), the mean absolute error was 0.41 eV (46% of the mean size) in rev-vdW-DF2, 0.50 (55%) in r²SCAN+rVV10, 0.35 (39%) in optB88-vdW and 0.16 (18%) in RPBE. On average rev-vdW-DF2 put the 7 from the gas 0.56 eV (77%) too low, the 5 splittings on the surface 0.29 eV (31%) too low and the 3 recombinations 0.28 eV (22%) too high. In rev-vdW-DF2, 29 differences between them of over 0.2 eV (0.87 on average) were 58% off, and 86% had the right sign. So rev-vdW-DF2 missed our pass mark (0.2 eV and 25%, with differences under 50% off and 85% right in sign). RPBE met it. Trends between faces are barely tested. No measured case had a halogen, a precursor or a large ligand, or was on Mo or a silicide.", "In all 26 whole reactions that were checked against tabulated enthalpies (of metal halides, carbonyls and RuO₄), all four methods put the way from the gaseous precursor to the film too far uphill, by a mean 1.6 to 1.9 eV a molecule (47% to 57% of the mean size). Their spread doesn't show this error, and how it's shared among the steps is unknown.", "A random 162 steps were searched again on PET-MAD alone, about three times as hard and from another seed. In rev-vdW-DF2 its top was over 0.1 eV lower (about 14% of a typical barrier) in 24, and that much higher in 11. Only 10 of the lower ones were converged saddles that lead to the products, and those were at most 0.5 eV lower.", "As a test of the program alone, VASP made r²SCAN+rVV10 single points on the same structures for 1099 steps of smaller fragments without spin. Its barriers differed from our DFT code's by a mean 0.004 eV (0.6% of their mean size), and by at most 0.03."], "outcome": "The top is a saddle that was converged on DFT's forces, with a negative curvature along its mode. DFT relaxations from its two sides gave the structures before and after it. Those could stop at 0.05 eV/Å, so either may be a shelf and no true minimum.", "top_above_the_reactants_eV": {"r²SCAN+rVV10": 2.14, "optB88-vdW": 2.06, "RPBE": 2.28}, "reaction_energy_eV": {"rev-vdW-DF2": 0.75, "r²SCAN+rVV10": 0.77, "optB88-vdW": 0.81, "RPBE": 0.79, "range": "0.06 eV, 8% of their mean size (0.06 eV without RPBE)", "signs": "agree"}, "rates": {"about": "By transition-state theory, at kT/h over the highest in free energy of the top and the two sides, with no tunnelling, diffusion or count of equivalent paths. Where two fragments meet, a constant is per site, and is to be multiplied by both coverages. The adsorbate's atoms vibrate harmonically on a rigid slab, with imaginary modes and those under 50 cm⁻¹ raised to that, which understates the entropy of what is loosely bound.", "°C": [200, 300, 400], "forward": {"rev-vdW-DF2_zero_point_change_to_the_top_eV": -0.04, "rev-vdW-DF2_prefactor_over_the_top_at_300_°C_per_s": "6.0e+11", "log10_rate_constant_per_s": {"rev-vdW-DF2": [-9.3, -5.6, -3.0], "r²SCAN+rVV10": [-10.6, -6.7, -4.0], "optB88-vdW": [-9.7, -6.0, -3.3], "RPBE": [-12.1, -7.9, -5.0], "range": [2.8, 2.3, 2.0], "range_without_RPBE": [1.3, 1.1, 1.0]}}, "backward": {"rev-vdW-DF2_zero_point_change_to_the_top_eV": -0.24, "rev-vdW-DF2_prefactor_over_the_top_at_300_°C_per_s": "3.3e+12", "log10_rate_constant_per_s": {"rev-vdW-DF2": [1.5, 3.5, 4.9], "r²SCAN+rVV10": [0.4, 2.6, 4.1], "optB88-vdW": [1.7, 3.6, 5.0], "RPBE": [-0.9, 1.5, 3.2], "range": [2.6, 2.1, 1.8], "range_without_RPBE": [1.3, 1.0, 0.9]}}}, "in_rev-vdW-DF2": {"apart": {"Ti(N(CH3)2)*": "Ti to 4 Si and 2 Ti", "H*": "H to 1 Si", "Ti*": "Ti to 4 Si and 2 Ti", "HN(CH3)2*": "N to 1 Si"}, "along_the_path": {"before": {"eV_against_the_top_on_the_structures_mesh": -1.5, "parting_Ti1–N6_Å": 2.15, "forming_N6–H11_Å": 4.03, "bonded": "Ti to 4 Si and 2 Ti; N to 1 Si; H to 1 Si"}, "top": {"eV_against_the_top_on_the_structures_mesh": 0.0, "parting_Ti1–N6_Å": 3.48, "forming_N6–H11_Å": 1.59, "bonded": "Ti to 4 Si and 2 Ti; N to 1 Si; H to 1 Si"}, "after": {"eV_against_the_top_on_the_structures_mesh": -0.75, "parting_Ti1–N6_Å": 3.47, "forming_N6–H11_Å": 1.04, "bonded": "Ti to 4 Si and 2 Ti; N to 1 Si"}}, "at_the_top": {"bonds_to_the_slab_Å": {"Ti1–Si(s)": [2.46, 2.49, 2.51, 2.81], "Ti1–Ti(s)": [2.73, 2.75], "N6–Si(s)": [1.89], "H11–Si(s)": [1.66]}, "own_bonds_Å": {"C2–N6": 1.47, "N6–C7": 1.47}, "bader_charge_e": 0.13, "bader_charges_e": {"Ti1": 0.94, "C2": 0.31, "N6": -1.24, "C7": 0.29}, "work_function_eV": {"clean": 4.95, "with_it": 4.09}, "d_band_centre_of_the_bonded_atoms_when_clean_eV": 1.01, "largest_move_of_a_slab_atom_Å": 0.41, "wavenumbers_cm-1": "923i 89 97 108 179 187 203 225 249 256 263 375 482 803 890 1021 1058 1105 1127 1200 1234 1372 1406 1413 1427 1430 1446 2832 2889 2928 2955 2968 3000", "structure_Å": "Ti1 0.00 0.00 0.47; C2 0.88 -3.99 2.43; H3 0.66 -4.86 1.80; H4 1.57 -4.30 3.23; H5 -0.07 -3.65 2.89; N6 1.49 -2.93 1.62; C7 1.97 -1.84 2.48; H8 1.14 -1.40 3.07; H9 2.71 -2.23 3.20; H10 2.45 -1.06 1.87; H11 2.74 -3.69 0.97; Si(s) -0.34 -0.39 -1.96; Ti(s) 2.23 -0.26 -1.11; Ti(s) -0.53 2.16 -1.12; Si(s) 0.66 -2.38 0.02; Si(s) -2.34 0.20 -0.25; Si(s) 1.85 2.08 0.08; Si(s) 3.16 -4.58 -0.36"}}, "run_times": ["a search for a fragment's poses with the learned potential PET-MAD (100 atoms): 940 s on 16 vCPUs (Intel Xeon).", "a search for a step's saddles with the learned potential PET-MAD (101 atoms): 5,119 s on 16 vCPUs (AMD EPYC).", "rev-vdW-DF2 search for a saddle and its ends in our DFT code, with the learned potential PET-MAD choosing the steps, 2 runs (101 atoms): 598 to 1,119 s each on 16 vCPUs (AMD EPYC).", "rev-vdW-DF2 relaxation of a slab in our DFT code (90 atoms): 52 s on 16 vCPUs (Intel Xeon).", "rev-vdW-DF2 single point on a slab in our DFT code, with a search for lower electronic states, 3 runs (90 to 101 atoms): 22 to 846 s each on 16 vCPUs (AMD EPYC, Intel Xeon).", "r²SCAN+rVV10 single point on a slab in our DFT code, with a search for lower electronic states, 2 runs (90 to 101 atoms): 124 to 458 s each on 16 vCPUs (AMD EPYC, Intel Xeon).", "optB88-vdW single point on a slab in our DFT code, with a search for lower electronic states, 2 runs (90 to 101 atoms): 57 to 68 s each on 16 vCPUs (AMD EPYC, Intel Xeon).", "RPBE single point on a slab in our DFT code, with a search for lower electronic states, 2 runs (90 to 101 atoms): 38 to 94 s each on 16 vCPUs (AMD EPYC, Intel Xeon).", "searches for saddles and their ends with a learned potential, and not DFT (101 atoms): 28 s on one shared H100.", "rev-vdW-DF2 force constants of an adsorbate by finite differences in our DFT code, 2 runs (101 atoms): 437 to 1,320 s each on 16 vCPUs (AMD EPYC, Intel Xeon)."]}